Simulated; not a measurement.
{"formula": "ZrN", "space_group": "Fm-3m", "property": "dilute substitutional solute", "of": {"solute": "Zn"}, "method": {"name": "r²SCAN supercell, relaxed in a fixed cell and corrected for its strain", "program": "dft", "known_error": "In pure non-magnetic metals, plain r²SCAN missed 22 measured heats of solution by 0.13 eV on average and up to 0.5, 32 changes of volume by 0.6 Å³ and up to 3.8, with transition metals' the worst, and 18 bindings with a vacancy by 0.07 eV and up to 0.2, and all three heats at saturation were 0.3 to 0.7 eV too high; no compound was checked."}, "notes": ["One atom of Zn took the place of one of Zr or N in a supercell of 54 atoms that repeats every 9.7 Å, and the atoms were relaxed in the fixed cell. Each of two unlike sites was calculated.", "The remaining notes are on the crystal's structure and ground state.", "A real form can lie above another if it is made at high pressure or temperature. DFT can also misrank two forms, as r²SCAN puts rutile above anatase, and hcp Co above bcc."], "values": {"replaces": "Zr", "heat_of_solution_from_its_element_eV": 1.01, "chemical_potential_of_the_replaced_atom_for_that_heat_from_its_element_eV": -2.72, "heat_of_solution_at_saturation_eV": 1.01, "change_of_volume_Å3_per_solute_atom": -2.5, "strongest_binding_with_a_neighbouring_vacancy_that_is_not_rare_at_that_chemical_potential_eV": -0.09, "that_vacancy_is_of": "Zr"}, "structure": {"cell": {"a": 4.586}, "sites": [["Zr", "4a", 0, 0, 0], ["N", "4b", 0.5, 0.5, 0.5]], "relaxed_in": "r²SCAN", "starting_structure": "a measured one from the Crystallography Open Database"}, "ground_state": {"method": "r²SCAN", "program": "dft", "energy_above_hull_meV_per_atom": 16, "magnetic_order": "none"}, "notes_on_the_results": {"notes": ["Its heat of solution on Zr is 1.01 eV, counted from hcp Zn (space group P6_3/mmc). That is for the growth of the host that favours the solute most, with a chemical potential, counted from the element at 0 K, of −2.72 eV for Zr, in equilibrium with solid Zr₇N₈ from OQMD. The heat would be 3.17 eV on N, in the growth that favours each. So those differences needn't be site preferences. The Zn prefers the site of Zr to that of N by 4.44 eV where the host is grown poorest in Zr, and the site of N to that of Zr by 0.11 eV where it is poorest in N. None of the compounds of Zn that were calculated would form first in that growth, so the heat at saturation is the same. The higher the heat at saturation, the less dissolves.", "With the Zn on Zr, relaxing moves the nearest atoms: 6 N by 0.01 Å inwards. The Zn stays on the site, and as nearest neighbours has 6 N at 2.28 Å. By the cell's stress and the host's bulk modulus, each atom of Zn would shrink the crystal by 2.5 Å³, or 21% of a mean atom's volume. This state has no moments, and no run started with one on the solute.", "On N the Zn would change the volume by +13.0 Å³, and has 6 Zr at 2.43 Å.", "Its binding energy with a vacancy of Zr at 3.24 Å is −0.09 eV, so they repel. There the Zn, which is on Zr, moves 0.41 Å towards the empty site. With other neighbours it is 0.57 eV for N at 2.29 Å. Each is counted from the solute and the vacancy in cells of their own, with every cell corrected for its strain. A lone vacancy takes −0.16 eV on Zr and 2.48 eV on N, in the growth for which the heat of solution is given. With a cost under zero, by these energies the host would lose many such atoms in that growth, and a vacancy is rare only by comparison. The vacancies' order may differ at other chemical potentials. No other form of a vacancy was sought, such as one in which another element's atom has moved in or two neighbours have bonded, and that can be much cheaper. A kind that takes over 0.3 eV more than the cheapest is rare, and its binding doesn't count.", "No site between the atoms was calculated. Each cell without a vacancy was relaxed again after the Zn had been pushed 0.3 Å off its place, so that no symmetry could hold it. That gained no more than 0.02 eV. The cells with a vacancy kept their starting symmetry. A lower form may still have been missed. Zero-point motion and the entropy of vibrations are left out.", "The remaining notes are on the crystal's structure and ground state.", "The crystal lies 16 meV per atom above another structure of this formula, one from our own calculations in space group P6_3/mmc."]}, "run_times": {"this_property": ["Choice of a supercell: 4 s on 16 vCPUs (AMD EPYC).", "r²SCAN single point, 3 runs (2 atoms, 18×18×18 k-mesh): 5 s each on 4 vCPUs (AMD EPYC), summing to 15 s.", "r²SCAN single point, 12 runs: from 12 s (54 atoms, 3×3×3 k-mesh, spin-polarised) to 88 s (53 atoms, 6×6×6 k-mesh) on 16 vCPUs (AMD EPYC), summing to 5.7 min.", "r²SCAN relaxation in a fixed cell, 14 runs (3×3×3 k-mesh): from 7 s (54 atoms, 4 steps) to 2.8 min (54 atoms, 5 steps) on 16 vCPUs, summing to 8.7 min.", "Together these used 3.9 vCPU-hours.", "Its runs, timed or not, include those on the perfect crystal, but not any shared ones behind its elements' energies and its competing phases."]}}